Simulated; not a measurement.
{"material": "A free film of polar orthorhombic (Pca2₁) HfO2 with (001) faces, 6 layers of cations thick, in a 1×2 cell, at its crystal's own lattice, with 2 × (OH⁻ added on the polarisation's positive face and H⁺ added on its negative one) in the cell, doped with 1 × (1 Mg for Hf and 1 O vacancy) in the cell", "series": ["A free film of polar orthorhombic (Pca2₁) HfO2 with (001) faces, 6 layers of cations thick, in a 1×2 cell, at its crystal's own lattice, with 2 × (OH⁻ added on the polarisation's positive face and H⁺ added on its negative one) in the cell, doped with 1 × (a dopant's neutral group) in the cell. What changes is the dopant.", "A free film of HfO2, 6 layers of cations thick, with 4 in each, at its crystal's own lattice, doped with 1 × (1 Mg for Hf and 1 O vacancy) in the cell. What changes is the phase and its face.", "A free film of a compound in the phase polar orthorhombic (Pca2₁) with (001) faces, 6 layers of cations thick, in a 1×2 cell, at its crystal's own lattice, with 2 × (OH⁻ added on the polarisation's positive face and H⁺ added on its negative one) in the cell, doped with 1 × (1 Mg for the host's cation and 1 O vacancy) in the cell. What changes is the compound."], "method": "Plane-wave PAW DFT in VASP 6.6.1, with static nuclei and a 600 eV cutoff, on a neutral periodic film of Hf23MgO49H4 with 14 Å of vacuum and a dipole correction. It was cut from the crystal's r²SCAN+rVV10 structure (indexed on a cell of 5.225, 5.015 and 5.038 Å at 90.0°, 90.0° and 90.0°), with a face of 5.015 × 10.449 Å at 90.0°. Energies are on a 2×1 k-mesh that is shifted off Γ. Levels are on a 2×1 one with Γ, which can miss a band's edge, and so are HSE06's energies, as differences from r²SCAN+rVV10's. One-shot HSE06 is HSE06's energy and levels on r²SCAN+rVV10's orbitals, without self-consistency. There is no vibrational energy, substrate or electrode. The cell has 24 cation sites, 4 in each layer, so the dopants aren't dilute. At each depth the learned potential PET-MAD, with an electrostatic term of ours, searched their sites and surroundings, from the undoped film's r²SCAN+rVV10 structure. The dopants stay in the named layers of cations, or for an anion beside them, and anything that only balances their charge may lie about a layer further. The middle is only 2 layers under a face's, so it isn't the bulk. It is both central layers, which dopants may share, so the sign of the vacuum's step there can depend on which the search took. The faces' water and hydroxyls start as in the undoped film. Their protons may move, and their O may be replaced or taken, but they weren't otherwise searched again. A vacancy is the undoped film's site that ends empty, so one at an adsorbed water's or hydroxyl's place means that this has filled the vacancy in the lattice. r²SCAN+rVV10 relaxed the lowest few, with every atom free and steps from PET-MAD, and the other functionals' values are single points on the lowest that keeps the phase, or failing that the lowest. For the solution energy the undoped film takes up 1 cation of rock-salt MgO and gives off 1 cation of monoclinic HfO2. By our own mark, a doped film keeps its phase if the bonds of the half of its cations that lie furthest from the dopants are, as vectors, within 0.16 Å of the undoped film's on average.", "known_errors": ["r²SCAN+rVV10's segregation energies, against 4 estimated from annealed surfaces (Y in ZrO2 and Al2O3, Ca in MgO and Mg in Al2O3): 143% off on average (our mark is 50%), and 3 are too large in size; 4 of 4 have the right sign. This missed our marks. Their trends across dopants, and the solution energies, are unchecked.", "The crystals' ionisation energies in HSE06, one-shot or self-consistent, against 9 from photoemission on oxides and GaN: 7% off on average (our mark is 10%), and 3 are too large in size; the changes between them are 71% off (mark 50%), and 24 of 27 go the right way. This missed our marks.", "A search with twice the effort, from another seed, found a lower form, by over 0.05 eV a cell, in 3 of 35 of the dopants' depths that keep their phase. The largest gain was 1.05 eV a cell, or 70% of their mean solution energy.", "With hydrogen on the faces, the levels depend on which of several nearly tied arrangements is lowest. In 33 of our first 94 watered films with several forms, those within 0.1 eV of each other differed by over 0.5 eV in the vacuum's step, and by up to 1.9 eV, or 30% of an ionisation energy.", "In PBEsol, Quantum ESPRESSO's energies for each area differ from VASP's by 1.1% on average, in 82 of our bare films.", "On average over the 348 of our bare HfO2 films that had both, one-shot HSE06 differs from self-consistent HSE06 by 0.3% in the energy for each area, +0.05 eV (+0.6%) in the ionisation energy and +0.13 eV (+2.5%) in the gap.", "Another code, our DFT code, with its own PAW files, puts the polar, antipolar and tetragonal crystals' r²SCAN+rVV10 energies over the monoclinic's within 2.1 meV per cation of VASP's, and within 3.5%.", "A dopant's own empty level may be further off. One-shot gaps are wider than self-consistent ones by 10% in TiO2, 32% in CeO2, and within 5% of them in our other compounds that had both.", "A doped film often has several nearly tied forms, and which is lowest can change the vacuum's step by 1 eV, or as much as its whole size."], "doubts": ["Some of these results are doubtful; see the notes after them."], "thickness_at_the_crystal's_density_nm": 1.51, "the_polarisation's_positive_face": "bottom", "segregation_energy_eV_per_Mg": {"about": "The film's energy with the dopants there, over that with them in its middle.", "in the top layer": {"r²SCAN+rVV10": -0.737, "r²SCAN": -0.566, "PBEsol": -0.559, "LDA": -0.839, "one-shot HSE06": -0.546, "methods_agree_on_the_sign": "yes"}, "in the bottom layer": {"r²SCAN+rVV10": -0.189, "r²SCAN": -0.106, "PBEsol": -0.031, "LDA": -0.1, "one-shot HSE06": -0.069, "methods_agree_on_the_sign": "yes"}}, "about_the_edges": "Against the vacuum beside each face. The film's own edges are its last filled and first empty levels, wherever in the film they lie.", "the_undoped_film's_own_edges_eV": {"r²SCAN+rVV10": {"top": {"ionisation_energy": 5.83, "electron_affinity": 1.64}, "bottom": {"ionisation_energy": 6.91, "electron_affinity": 2.72}, "gap": 4.19}, "one-shot HSE06": {"top": {"ionisation_energy": 6.58, "electron_affinity": 1.32}, "bottom": {"ionisation_energy": 7.66, "electron_affinity": 2.4}, "gap": 5.26}}, "about_the_sites": "Coordinations are Hoppe's effective ones, with their weighted bond lengths, and charges are Bader's. A vacancy's place is the undoped film's O site that is left over when the others are paired with the doped film's anions. Those often move so that two or more sites share the vacancy, and another of them, a few Å away, could then as well have been given.", "with_the_dopants": {"in the top layer": {"search": "PET-MAD relaxed 1007 starts, of which 1 left the phase, and r²SCAN+rVV10 relaxed 5. Of PET-MAD's starts, 9 came from the forms that like dopants or hosts take. The others ended +0.00, +0.00, +0.06 and +0.17 eV from this one.", "r²SCAN+rVV10_change_in_the_bonds_far_from_them_A": 0.01, "that_change_in_each_layer_from_the_top_A": [0.53, 0.21, 0.06, 0.02, 0.01, 0.01], "solution_energy_eV_per_Mg": {"r²SCAN+rVV10": -0.194, "r²SCAN": -0.196, "PBEsol": -0.23, "LDA": -0.262, "one-shot HSE06": -0.28, "methods_agree_on_the_sign": "yes"}, "change_from_the_undoped_film_in_the_top's_vacuum_over_the_bottom's_eV": {"r²SCAN+rVV10": 0.11, "r²SCAN": 0.11, "PBEsol": 0.09, "LDA": 0.08}, "the_film's_own_edges_eV": {"r²SCAN+rVV10": {"top": {"ionisation_energy": 5.69, "electron_affinity": 1.51}, "bottom": {"ionisation_energy": 6.66, "electron_affinity": 2.48}, "gap": 4.18}, "one-shot HSE06": {"top": {"ionisation_energy": 6.48, "electron_affinity": 1.24}, "bottom": {"ionisation_energy": 7.45, "electron_affinity": 2.21}, "gap": 5.24}}, "r²SCAN+rVV10_sites": [{"what": "Mg", "depth_under_the_top_layer_A": 0.05, "coordination": 4.7, "bond_A": 2.048, "bader_charge_e": 1.7}, {"what": "O vacancy", "depth_under_the_top_layer_A": -1.43, "distances_to_those_before_A": [2.32]}]}, "in the middle": {"search": "PET-MAD relaxed 643 starts, of which 104 left the phase, and r²SCAN+rVV10 relaxed 6. Of PET-MAD's starts, 18 came from the forms that like dopants or hosts take. The others ended -0.03 (out of the phase), +0.07, +0.38, +0.64 and +0.65 eV from this one.", "r²SCAN+rVV10_change_in_the_bonds_far_from_them_A": 0.05, "that_change_in_each_layer_from_the_top_A": [0.42, 0.43, 0.27, 0.16, 0.04, 0.02], "solution_energy_eV_per_Mg": {"r²SCAN+rVV10": 0.543, "r²SCAN": 0.37, "PBEsol": 0.33, "LDA": 0.577, "one-shot HSE06": 0.266, "methods_agree_on_the_sign": "yes"}, "change_from_the_undoped_film_in_the_top's_vacuum_over_the_bottom's_eV": {"r²SCAN+rVV10": 1.32, "r²SCAN": 1.33, "PBEsol": 1.26, "LDA": 1.27}, "the_film's_own_edges_eV": {"r²SCAN+rVV10": {"top": {"ionisation_energy": 6.9, "electron_affinity": 2.61}, "bottom": {"ionisation_energy": 6.65, "electron_affinity": 2.36}, "gap": 4.3}, "one-shot HSE06": {"top": {"ionisation_energy": 7.66, "electron_affinity": 2.23}, "bottom": {"ionisation_energy": 7.41, "electron_affinity": 1.99}, "gap": 5.42}}, "r²SCAN+rVV10_sites": [{"what": "Mg", "depth_under_the_top_layer_A": 5.01, "coordination": 5.8, "bond_A": 2.14, "bader_charge_e": 1.71}, {"what": "O vacancy", "depth_under_the_top_layer_A": 1.23, "distances_to_those_before_A": [4.15]}]}, "in the bottom layer": {"search": "PET-MAD relaxed 956 starts, of which 0 left the phase, and r²SCAN+rVV10 relaxed 5. Of PET-MAD's starts, 10 came from the forms that like dopants or hosts take. The others ended +0.00, +0.08, +0.08 and +0.08 eV from this one.", "r²SCAN+rVV10_change_in_the_bonds_far_from_them_A": 0.01, "that_change_in_each_layer_from_the_top_A": [0.0, 0.01, 0.01, 0.04, 0.17, 0.39], "solution_energy_eV_per_Mg": {"r²SCAN+rVV10": 0.354, "r²SCAN": 0.264, "PBEsol": 0.298, "LDA": 0.477, "one-shot HSE06": 0.198, "methods_agree_on_the_sign": "yes"}, "change_from_the_undoped_film_in_the_top's_vacuum_over_the_bottom's_eV": {"r²SCAN+rVV10": 0.24, "r²SCAN": 0.24, "PBEsol": 0.26, "LDA": 0.28}, "the_film's_own_edges_eV": {"r²SCAN+rVV10": {"top": {"ionisation_energy": 5.62, "electron_affinity": 1.65}, "bottom": {"ionisation_energy": 6.46, "electron_affinity": 2.49}, "gap": 3.97}, "one-shot HSE06": {"top": {"ionisation_energy": 6.38, "electron_affinity": 1.32}, "bottom": {"ionisation_energy": 7.22, "electron_affinity": 2.16}, "gap": 5.05}}, "r²SCAN+rVV10_sites": [{"what": "Mg", "depth_under_the_top_layer_A": 12.39, "coordination": 4.5, "bond_A": 2.021, "bader_charge_e": 1.69}, {"what": "O vacancy", "depth_under_the_top_layer_A": 12.59, "distances_to_those_before_A": [2.3]}]}}, "r²SCAN+rVV10_structure_with_the_dopants_in_the_top_layer": {"cell_A": [[5.015, 0.0, 0.0], [0.0, 10.449, 0.0], [0.0, 0.0, 30.8]], "fractional_positions": {"H": "0.3246 0.7139 0.7720; 0.5451 0.1486 0.7568; 0.6852 0.4512 0.2409; 0.3004 0.1789 0.2280", "O": "0.3711 0.7431 0.7437; 0.4873 0.1176 0.7290; 0.5262 0.3943 0.7266; 0.9072 0.6748 0.6733; 0.0728 0.9309 0.6699; 0.0826 0.4258 0.6686; 0.9543 0.1869 0.6679; 0.5468 0.8641 0.6519; 0.4452 0.6116 0.6514; 0.4704 0.1205 0.6473; 0.5502 0.3634 0.6448; 0.0837 0.8060 0.5905; 0.9178 0.5594 0.5898; 0.9368 0.0572 0.5862; 0.0860 0.3107 0.5856; 0.5469 0.8770 0.5689; 0.4598 0.6272 0.5686; 0.4682 0.1260 0.5669; 0.5499 0.3762 0.5665; 0.0865 0.4346 0.5075; 0.9306 0.6822 0.5068; 0.9272 0.1812 0.5062; 0.0835 0.9301 0.5061; 0.4646 0.6164 0.4862; 0.5509 0.3650 0.4859; 0.5505 0.8642 0.4858; 0.4617 0.1132 0.4857; 0.0861 0.3090 0.4286; 0.9205 0.5569 0.4258; 0.9246 0.0563 0.4256; 0.0964 0.8043 0.4255; 0.5421 0.3770 0.4056; 0.4568 0.1234 0.4051; 0.4631 0.6264 0.4030; 0.5602 0.8751 0.4022; 0.8948 0.1969 0.3516; 0.0909 0.9327 0.3488; 0.0794 0.4386 0.3473; 0.9339 0.6839 0.3473; 0.4293 0.1234 0.3251; 0.5322 0.3657 0.3247; 0.5484 0.8711 0.3174; 0.4677 0.6177 0.3169; 0.8670 0.0532 0.2829; 0.0537 0.3029 0.2701; 0.1145 0.8184 0.2653; 0.9239 0.5675 0.2630; 0.5332 0.3921 0.2425; 0.4240 0.1185 0.2408", "Hf": "0.3116 0.2586 0.6877; 0.7256 0.4938 0.6844; 0.2482 0.7656 0.6842; 0.2755 0.9815 0.6107; 0.7305 0.7321 0.6101; 0.7525 0.2240 0.6071; 0.2669 0.4778 0.6066; 0.2749 0.7634 0.5273; 0.7359 0.5119 0.5270; 0.7363 0.0117 0.5264; 0.2786 0.2609 0.5260; 0.2696 0.4809 0.4467; 0.7455 0.7295 0.4453; 0.7358 0.2257 0.4452; 0.2724 0.9767 0.4446; 0.2592 0.2626 0.3671; 0.7196 0.5084 0.3645; 0.2971 0.7657 0.3627; 0.7349 0.0198 0.3612; 0.8024 0.7307 0.2895; 0.2313 0.9910 0.2858; 0.2330 0.4645 0.2847; 0.6981 0.2299 0.2829", "Mg": "0.7442 0.0279 0.6834"}}, "notes_on_the_results": {"doubts": ["The film with the dopants in the middle is only metastable. Another, in which the bonds far from them change by 0.30 Å, lies 0.03 eV a cell lower in r²SCAN+rVV10. No barrier towards the lower film was calculated, so this one may only rest on a shoulder on the way there.", "With the host's own atoms put back, the film with the dopants in the middle relaxes in PET-MAD to 1.39 eV over the undoped film, so its values probably include a lasting rearrangement of the host or its protons.", "With the dopants in the middle, the bonds of a face's layer change by 0.42 Å, though the film passes our mark, so the values that count from it include that rearrangement.", "The undoped film may have such a lower form too, whether or not its own record has found one, so this doesn't show that the dopants cause it."]}, "run_times": ["a crystal's r²SCAN+rVV10 relaxation in VASP, with steps from PET-MAD, 2 runs (2 to 12 atoms): 70 to 430 s each on 8 vCPUs (AMD EPYC).", "a search of the faces with the learned potential PET-MAD, 4 runs (36 to 78 atoms): 380 to 760 s each on 16 vCPUs (AMD EPYC, Intel Xeon).", "a film's r²SCAN+rVV10 relaxation in VASP, with steps from PET-MAD, 21 runs (77 to 78 atoms): 634 to 2,263 s each on 16 vCPUs (AMD EPYC, Intel Xeon).", "a search of the dopants' sites with the learned potential PET-MAD, 16 runs (77 atoms): 235 to 687 s each on 32 vCPUs (AMD EPYC, Intel Xeon).", "a search of the dopants' sites with the learned potential PET-MAD, 11 runs (77 atoms): 25 to 182 s each on 8 vCPUs (AMD EPYC, Intel Xeon).", "a film's single points in VASP, in r²SCAN+rVV10, r²SCAN, PBEsol and the LDA, with Bader's charges by critic2, 4 runs (77 to 78 atoms): 1,553 to 2,500 s each on 16 vCPUs (AMD EPYC, Intel Xeon).", "a film's one-shot HSE06 single point in VASP, after one in r²SCAN+rVV10, 4 runs (77 to 78 atoms): 570 to 748 s each on 32 vCPUs (AMD EPYC).", "a crystal's single points in VASP, in r²SCAN+rVV10, r²SCAN, PBEsol and the LDA, with Bader's charges by critic2, 2 runs (2 to 24 atoms): 78 to 327 s each on 8 vCPUs (AMD EPYC).", "a crystal's one-shot HSE06 single point in VASP, after one in r²SCAN+rVV10, 3 runs (2 to 24 atoms): 25 to 200 s each on 8 vCPUs (AMD EPYC).", "a crystal's r²SCAN+rVV10 relaxation in VASP, with steps from PET-MAD (12 atoms): 473 s on 16 vCPUs (AMD EPYC).", "a crystal's single points in VASP, in r²SCAN+rVV10, r²SCAN, PBEsol and the LDA, with Bader's charges by critic2 (12 atoms): 176 s on 16 vCPUs (AMD EPYC)."]}